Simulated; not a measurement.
{"formula": "KIn2Sn2Br7", "space_group": "Imm2", "property": "spin–orbit splittings at the band edges", "method": {"name": "r²SCAN with spin–orbit coupling", "program": "dft", "known_error": "In our tests on 11 semiconductors with no atom heavier than tellurium, r²SCAN's split-off energies were typically 5% under the measured ones (in Carrier and Wei, arXiv:cond-mat/0403409), while its gaps are usually too narrow, and its spin splittings have had only one test against measurement (Sakano et al., arXiv:1205.3005)."}, "notes": ["The bands, and so the gap, were made self-consistent with spin–orbit coupling, with no atom moved.", "Coordinates of k are in the reciprocal axes of the conventional cell.", "The remaining notes are on the crystal's structure and ground state.", "The gap of a halide in r²SCAN+rVV10 is typically 25 to 35% too narrow, by our tests.", "With spin–orbit coupling a gap in r²SCAN+rVV10 is usually too narrow, so it needn't be nearer the real one than the gap without."], "values": {"r²SCAN_gap_without_the_coupling_eV": 1.75, "r²SCAN_gap_with_the_coupling_eV": 1.57, "valence_top_at": "zone-boundary point k = (0.5, 0.5, 0.5)", "conduction_bottom_at": "zone-boundary point k = (0.5, 0.5, 0.5)", "valence_spin_splitting_meV": 40, "valence_spin_splitting_coefficient_α_eV_Å": 0.24, "conduction_spin_splitting_meV": 240}, "structure": {"cell": {"a": 5.749, "b": 23.985, "c": 6.373}, "sites": [["K", "2a", 0, 0, 0], ["In", "4d", 0, 0.2917, 0.519], ["Sn", "4d", 0, 0.3849, 0.9097], ["Br", "2b", 0, 0.5, 0.7986], ["Br", "4d", 0, 0.1134, 0.3624], ["Br", "4d", 0, 0.2635, 0.0645], ["Br", "4d", 0, 0.415, 0.3182]], "relaxed_in": "r²SCAN+rVV10", "starting_structure": "a calculated one from the Alexandria database"}, "ground_state": {"method": "r²SCAN+rVV10", "program": "dft", "energy_above_hull_meV_per_atom": 89, "magnetic_order": "none"}, "notes_on_the_results": {"notes": ["Without the coupling, neither edge is a threefold level that lies clear of the other bands, so no split-off energy is given.", "Spins at the valence edge: the band's two branches lie 40 meV apart. The edge lies 0.127 Å⁻¹ from the zone-boundary point k = (0.5, 0, 0.5), where time reversal makes them meet, and 18 meV higher than the band there. Near that point they part by 2αk, with a linear coefficient α of 0.24 eV Å along [0 1 0], 0.12 along [1 0 −3], and next to nothing at right angles to both. The spins circle round the point at right angles to k, in Rashba's pattern. Their component along any one axis makes up at most 81% of their squared length, with each direction of k weighted by its splitting squared. Rashba's pattern makes up 88% of the spins' squared length, with the same weights.", "Spins at the conduction edge: the next level's spin isn't opposed to the edge's. The edge and the nearest level with an opposed spin lie 241 meV apart, with their spins along [0 0 1]. The edge is a valley away from the k-points at which time reversal makes them meet, so it has no linear coefficient. Of such points the band comes nearest to the edge at the zone-boundary point k = (0.5, 0, 0.5), 63 meV higher, near which its branches part by 2αk, with α of 0.72 eV Å along [0 1 0], 0.53 along [2 0 −1], and next to nothing at right angles to both."]}, "run_times": {"this_property": ["r²SCAN single point, 2 runs (12 atoms): 12 s (25 k-points) and 32 s (100 k-points) on 4 vCPUs (Intel Xeon).", "r²SCAN single point with band energies (12 atoms, 25 k-points, bands at 60 k-points): 16 s on 16 vCPUs (Intel Xeon).", "r²SCAN single point with band energies (12 atoms, 25 k-points, bands at 36 k-points): 39 s on 4 vCPUs (Intel Xeon).", "r²SCAN+SOC single point with band energies (12 atoms, 25 k-points, with a search for the band edges over many further k-points): 1.8 min on 16 vCPUs (Intel Xeon).", "Together these used 38 vCPU-minutes."]}}